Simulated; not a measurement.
{"formula": "CsBaPuO4", "space_group": "I4mm", "property": "relaxed structure and formation energy", "method": {"name": "r²SCAN", "program": "dft", "known_error": "On compounds of Pa to Cm in our tests, with or without rVV10, it missed over 50 measured formation enthalpies by 0.07 to 0.08 eV per atom and 147 volumes by 2.2% on average."}, "notes": ["A learned potential took the relaxation's first steps, and DFT finished it. No distortion of lower symmetry was looked for, except any that an order of spins or orbitals brings, so the crystal may be unstable against one.", "The values with spin–orbit coupling rest on a further run, with no atom moved and the spins started along c. All the others leave it out. With Pa to Cm we haven't tested the coupling's effect on the formation energy against measurement, and it can differ much between functionals and between programs.", "The hull is built from a list of measured and predicted phases of these elements, in the same method. Most of those were relaxed by a learned potential and then loosely by DFT, which in a few left the potential's cell as it was.", "In our tests the cohesive energies of Th to Cm missed by up to 1 eV per atom.", "The density takes Pu's mass number as 244.", "A label such as O1 counts that element's sites, in the structure's order.", "The formation energy is relative to bcc Cs, bcc Ba, distorted δ-Pu (not its usual form, antiferromagnetic in r²SCAN, unlike the real metal) and O₂ molecules.", "Our list of phases has no other structure of this formula, so none was compared.", "A partly filled 5f shell has several states in r²SCAN, and a calculation can end in one that is up to 0.1 eV per atom above the lowest, with another gap and another ranking of the magnetic orders.", "The moments on plutonium are the spins alone, without the orbital moment, which opposes the spin and is usually as large or larger. The real moments on plutonium, and their order, may be quite different, or they may vanish.", "Plutonium has no stable isotope, so this crystal is radioactive.", "Its gap is called direct or indirect in the zone of the magnetic cell, which is twice as large as the crystal's primitive cell and folds its bands. r²SCAN puts the filled 5f levels of plutonium too high and the empty ones too low, so the real gap may be much wider than r²SCAN's, as it was by 1.5 to 2 eV in our tests of three dioxides.", "r²SCAN can choose the wrong magnetic order, or give one to a crystal that really has none."], "caution": "Some of these results are doubtful; see the notes after them.", "values": {"formation_energy_eV_per_atom": -2.825, "energy_above_hull_meV_per_atom": 18, "cohesive_energy_eV_per_atom": 5.3, "band_gap_eV": 0.92, "gap_is_direct": false, "least_direct_gap_eV": 1.17, "density_g_per_cm3": 7.02, "volume_Å3_per_atom": 19.53, "magnetic_order": "antiferromagnetic", "kind_of_order_is_decided_in_this_method": true, "net_moment_μB_per_formula_unit": 0.0, "formation_energy_with_spin_orbit_eV_per_atom": -2.868, "band_gap_with_spin_orbit_eV": 0.86, "dimensions_of_bonding": 3, "is_polar": true, "nearest_neighbours_Å": {"Pu–O": 1.98, "Ba–O": 2.8, "Cs–O": 2.82}, "neighbours": {"Cs": "9 O (1 at 2.82, 4 at 3.16 and 4 at 3.18 Å)", "Ba": "9 O (4 at 2.80, 1 at 2.97 and 4 at 3.16 Å)", "Pu": "6 O (2 at 1.98 and 4 at 2.24 Å, the nearest two 180° apart) [PuO₆ octahedron, uneven bonds, angles 85 to 95°]", "O1": "1 Pu at 1.98 Å, 1 Ba at 2.97 Å and 4 Cs at 3.16 Å", "O2": "1 Pu at 1.98 Å, 1 Cs at 2.82 Å and 4 Ba at 3.16 Å", "O3": "2 Pu at 2.24 Å (169° apart), 2 Ba at 2.80 Å and 2 Cs at 3.18 Å"}, "shortest_distances_of_other_pairs_Å": {"Ba–Pu": 3.68, "Cs–Pu": 3.77, "Cs–Ba": 3.94}, "lowest_mixture_of_other_formulas": [{"formula": "Cs2BaPu2O7", "space_group": "I4/mmm", "share_of_atoms": 0.571, "formation_energy_eV_per_atom": -2.834, "structure_is_from": "Alexandria"}, {"formula": "CsBa2PuO5", "space_group": "Immm", "share_of_atoms": 0.429, "formation_energy_eV_per_atom": -2.855, "structure_is_from": "Alexandria"}], "energy_above_that_mixture_meV_per_atom": 18}, "structure": {"cell": {"a": 4.468, "c": 13.699}, "sites": [["Cs", "2a", 0, 0, 0], ["Ba", "2a", 0, 0, 0.2878], ["Pu", "2a", 0, 0, 0.6495], ["O", "2a", 0, 0, 0.5049], ["O", "2a", 0, 0, 0.7943], ["O", "4b", 0, 0.5, 0.1652]], "relaxed_in": "r²SCAN", "before_relaxation": {"source": "a calculated one from the Alexandria database", "space_group": "I4mm", "cell": {"a": 4.459, "c": 14.005}, "sites": [["Cs", "2a", 0, 0, 0], ["Ba", "2a", 0, 0, 0.2897], ["Pu", "2a", 0, 0, 0.6514], ["O", "2a", 0, 0, 0.5084], ["O", "2a", 0, 0, 0.7958], ["O", "4b", 0, 0.5, 0.1663]]}}, "notes_on_the_results": {"notes": ["Through its 9 O, Ba shares faces with 4 Ba and 4 Pu, and corners with 4 Ba and 1 Pu. Through its 6 O, Pu shares faces with 4 Ba, and corners with 1 Ba and 4 Pu (Pu–O–Pu 169°). That count leaves out Cs.", "In its magnetic order, a distortion shifts atoms by up to 0.03 Å, which is averaged out in the structure that is given."]}, "run_times": {"relaxation_and_ground_state": ["The learned potential PET-OMat, first guess at the structure, which DFT may not use (7 atoms): 17 s on 4 vCPUs (Intel Xeon).", "r²SCAN single point, 12 runs: from 11 s (7 atoms, 243 k-points, light settings) to 1.7 min (7 atoms, 288 k-points, spin-polarised) on 4 vCPUs (Intel Xeon), summing to 8.3 min.", "r²SCAN single point, 12 runs (14 atoms, spin-polarised): from 16 s (144 k-points, light settings) to 2.2 min (144 k-points) on 16 vCPUs (Intel Xeon), summing to 11 min.", "r²SCAN relaxation, 3 runs (spin-polarised): from 57 s (7 atoms, 147 k-points, 11 steps) to 3.6 min (14 atoms, 80 k-points, 11 steps) on 16 vCPUs (Intel Xeon), summing to 5.5 min.", "r²SCAN single point with band energies, 3 runs (14 atoms, spin-polarised): from 39 s (60 k-points, bands at 11 k-points) to 91 s (144 k-points, bands at 154 k-points) on 16 vCPUs (Intel Xeon), summing to 3.1 min.", "r²SCAN+SOC single point with band energies (14 atoms, 60 k-points, bands at 11 k-points): 3.7 min on 16 vCPUs (Intel Xeon).", "Together these used 6.9 vCPU-hours."]}}